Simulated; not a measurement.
{"material": "amorphous SiO₂/largely crystalline HfO₂ with an oxide layer of 75% V and 25% Tc", "family": "dipole layers between amorphous silica and largely crystalline hafnia", "design": {"dopant": "Tc", "codopant": "V", "share": 75}, "added_cations_1e14_per_cm2": {"Tc": 1.81, "V": 5.44}, "method": "Learned potentials made this structure. NEP89 quenched the two films, and PET-MAD relaxed them, and then, with every mass set to 25 u, melted the middle of the stack at 5000 K, held it at 3200 K for 4.5 ps, cooled it to 1400 K in 9 ps and then to 100 K, and relaxed it. r²SCAN at 500 eV (PAW, Γ point, dipole correction) then relaxed it for up to 12 steps, towards 0.12 eV/Å. Atoms tagged 0 stayed where the potentials put them, and those tagged 2 moved as one body. The undoped stacks' and crystalline oxides' values were calculated beforehand in the DFT code, with the same PAW files. A threshold shift is the vacuum step of a blank, which is the same stack with a layer of HfO₂, less this stack's. In trials with Tc alone, no chain of bonds joined the silica to the hafnia in 8 of 11 cells. The shift of such a cell is that of two separate faces with the oxide between them, and not of a bonded gate stack.", "check_against_measurements": "This method missed its check: for six elements, differences between mean shifts were 0.32 V off, where 0.25 was allowed and predicting no change gives 0.44. That supports a large change's direction, and not its size. The other quantities are unchecked. No measured shift was compared for Tc. No measured shift was compared for V.", "limits": "There is no silicon channel, gate metal or fixed charge, and the layer was put at the interface by hand. The potentials have no explicit long-range electrostatics. PET-MAD's energies favour large dipoles more than r²SCAN's do, so it probably exaggerates differences between layers. The slab's free faces can set its gap. The melt's height is fixed by an assumed volume for each oxide, which the added thickness mostly repeats.", "note": "This is one small glass. Its step scatters from glass to glass by 0.6 to 1.2 V, depending on the layer, so only the mean of many is a prediction. A state's shares are as the DFT code divides it among the atoms, and another division would give other shares.", "zero_of_the_shifts": "The blank only adds HfO₂ to HfO₂, which should shift nothing, yet its vacuum step lies 0.26 ± 0.05 V from that of the stack with no layer, for an unknown cause. So the zero of these shifts is unsure by about that much, and those from the blank were mostly more negative than the measured ones. This layer's mean shift is negative from the blank and positive from the stack with no layer, so the calculation doesn't show which way it moves a threshold.", "r2SCAN": {"vacuum_step_hafnia_less_silica_eV": -1.782, "slab_gap_eV": 1.59, "highest_filled_state_shares": {"O": 0.94, "Si": 0.0, "Hf": 0.06, "V": 0.0, "Tc": 0.0}, "lowest_empty_state_shares": {"O": 0.22, "Si": 0.0, "Hf": 0.03, "V": 0.75, "Tc": 0.0}, "threshold_shift_V": 0.086, "largest_force_left_eV_per_angstrom": 0.11, "dopants": {"Tc": {"effective_coordination_number": 4.03, "oxygen_bond_angstrom": 1.73, "share_of_its_oxygens_on_Si": 0.0, "share_of_its_oxygens_on_Hf": 0.25}, "V": {"effective_coordination_number": 3.84, "oxygen_bond_angstrom": 1.724, "share_of_its_oxygens_on_Si": 0.1, "share_of_its_oxygens_on_Hf": 0.67}}, "Si_O_Si_bridges": 47, "oxygens_on_one_Si": 2, "O_O_bonds": 0}, "structure_from_the_learned_potentials": {"cell_angstrom": [10.5, 10.5, 31.0], "elements": "O O O O O Si Si O O O O O O O Si O O Si O O O Si Si Si Si O O Si O O O Si O Si O O O O O O O Si O O O Si O Si O O Si Si O O Si O Si O O Si Si O O O Si O Si O O Si O Si O O O O Hf Hf O Hf Hf O O O O O O O O Hf O O Hf Hf O Hf O Hf Hf O O O Hf O Hf Hf O Hf O Hf O O O O Hf O Hf Hf O Hf O Hf O Hf O O O O O O O O O O O O O O O Hf Hf Hf O O O V O O V O V O O Tc O O O Tc V O O O V O O O O O O O V O O O", "tags": "000100001100000111100001011101001111100100100110101111101101001110011110211212212211111222212122211111211222112122121222111211122212112221212112111111111111111111111111111111", "positions_angstrom": [[8.595, 2.858, 5.409], [7.49, 2.323, 7.719], [4.572, 2.184, 8.004], [2.266, 7.568, 15.808], [8.938, 7.068, 8.66], [7.246, 3.088, 6.31], [4.482, 1.883, 6.414], [7.182, 4.684, 6.593], [7.732, 3.036, 11.862], [5.469, 10.282, 8.959], [0.291, 10.341, 8.073], [3.583, 8.041, 5.957], [9.866, 8.601, 6.367], [5.073, 6.066, 6.521], [10.054, 2.414, 6.011], [9.935, 4.644, 11.748], [1.86, 5.426, 12.275], [4.953, 1.323, 9.304], [3.792, 3.689, 12.439], [5.875, 2.416, 5.73], [7.478, 7.368, 6.559], [3.532, 6.531, 6.561], [8.811, 2.454, 8.641], [4.364, 8.1, 12.079], [6.568, 6.095, 7.096], [8.769, 3.753, 9.558], [3.59, 0.704, 10.045], [4.021, 2.266, 13.193], [2.935, 6.519, 8.082], [3.399, 4.913, 10.167], [10.207, 0.818, 5.673], [3.209, 9.513, 6.545], [4.024, 2.557, 14.796], [10.187, 8.834, 11.869], [2.911, 1.068, 12.965], [3.316, 8.911, 13.027], [8.998, 1.15, 9.563], [2.65, 5.409, 5.747], [6.499, 6.269, 8.717], [5.93, 2.176, 10.241], [4.184, 0.282, 6.169], [2.167, 3.931, 6.288], [0.978, 5.713, 9.805], [8.343, 9.506, 8.186], [10.048, 2.59, 7.621], [7.67, 6.813, 9.712], [5.518, 1.786, 12.802], [9.527, 10.202, 9.083], [7.784, 5.691, 10.884], [0.786, 3.398, 5.585], [3.379, 5.123, 11.795], [2.251, 10.099, 13.361], [10.046, 9.399, 10.362], [3.986, 8.509, 10.532], [0.557, 5.774, 11.391], [2.064, 4.099, 7.923], [3.995, 9.697, 9.458], [0.847, 9.719, 12.602], [1.741, 9.798, 5.949], [8.516, 4.243, 11.071], [8.673, 8.107, 7.391], [3.147, 9.31, 8.147], [0.077, 7.266, 11.786], [5.868, 8.616, 12.415], [7.264, 9.153, 11.77], [3.262, 2.797, 5.884], [2.335, 5.307, 8.993], [7.348, 8.233, 10.418], [7.202, 0.273, 11.544], [6.656, 1.802, 11.652], [8.696, 8.918, 12.543], [0.245, 10.005, 6.483], [3.822, 2.77, 25.524], [4.85, 2.823, 21.907], [10.14, 7.792, 16.479], [1.38, 2.77, 25.585], [8.619, 0.998, 21.408], [2.529, 4.519, 25.159], [9.03, 8.019, 23.57], [8.707, 7.939, 21.424], [10.441, 6.268, 24.06], [9.07, 9.774, 25.521], [1.178, 5.055, 16.164], [1.804, 8.082, 20.116], [9.926, 4.464, 19.891], [7.263, 7.887, 19.749], [4.888, 9.739, 21.971], [9.07, 2.773, 25.523], [6.628, 2.771, 25.578], [2.528, 1.019, 25.158], [6.309, 1.021, 23.76], [5.013, 6.267, 21.976], [7.775, 4.52, 25.152], [3.688, 4.445, 21.438], [1.38, 9.767, 25.583], [10.443, 2.771, 24.055], [9.032, 1.027, 23.567], [6.072, 9.726, 20.277], [8.776, 0.921, 18.087], [7.142, 8.275, 16.957], [10.157, 6.239, 21.953], [4.711, 0.571, 19.838], [2.529, 8.018, 25.161], [2.501, 6.235, 21.69], [8.597, 4.426, 21.557], [5.191, 6.271, 24.05], [6.305, 4.521, 23.761], [7.776, 8.02, 25.152], [8.48, 2.956, 17.858], [3.599, 1.083, 21.376], [3.782, 1.021, 23.573], [2.736, 1.355, 17.006], [6.629, 6.272, 25.576], [3.822, 9.773, 25.53], [8.764, 7.847, 18.029], [3.78, 8.025, 23.574], [3.354, 8.157, 21.524], [7.778, 1.021, 25.15], [1.057, 1.02, 23.769], [10.444, 9.768, 24.054], [4.858, 7.919, 20.118], [0.93, 2.797, 20.267], [7.556, 9.692, 21.718], [5.191, 2.771, 24.052], [9.978, 1.296, 19.847], [6.872, 10.077, 14.342], [10.11, 9.684, 21.629], [1.055, 4.522, 23.773], [1.382, 6.268, 25.591], [3.825, 6.271, 25.527], [7.668, 2.731, 21.542], [6.63, 9.772, 25.578], [7.488, 0.611, 19.642], [2.003, 1.124, 19.892], [9.027, 4.527, 23.568], [3.778, 4.525, 23.571], [9.07, 6.27, 25.532], [10.199, 2.854, 21.92], [1.057, 8.015, 23.772], [0.972, 6.264, 20.325], [5.191, 9.772, 24.055], [0.904, 9.923, 19.98], [2.117, 4.528, 19.79], [6.307, 8.022, 23.762], [0.866, 3.195, 18.071], [1.062, 6.839, 16.52], [1.876, 10.168, 14.954], [7.486, 6.242, 21.658], [8.639, 4.476, 18.574], [4.254, 6.468, 12.159], [1.824, 4.486, 17.711], [4.856, 10.182, 16.25], [6.593, 5.344, 15.832], [6.376, 9.58, 15.86], [4.664, 6.534, 17.393], [9.559, 9.586, 18.622], [8.886, 5.769, 17.563], [5.216, 6.327, 15.805], [1.486, 0.192, 16.603], [1.582, 9.64, 17.885], [2.401, 2.862, 21.643], [10.463, 0.891, 16.736], [5.931, 6.431, 20.468], [7.45, 0.237, 16.787], [7.402, 4.866, 19.64], [1.431, 6.284, 18.209], [2.353, 9.908, 21.626], [5.563, 7.929, 15.057], [5.416, 2.171, 17.168], [3.418, 3.971, 17.332], [4.007, 2.462, 16.538], [4.978, 5.2, 19.851], [4.046, 5.52, 14.895], [9.765, 7.331, 19.777]]}, "structure_after_r2SCAN": {"cell_angstrom": [10.5, 10.5, 31.0], "elements": "O O O O O Si Si O O O O O O O Si O O Si O O O Si Si Si Si O O Si O O O Si O Si O O O O O O O Si O O O Si O Si O O Si Si O O Si O Si O O Si Si O O O Si O Si O O Si O Si O O O O Hf Hf O Hf Hf O O O O O O O O Hf O O Hf Hf O Hf O Hf Hf O O O Hf O Hf Hf O Hf O Hf O O O O Hf O Hf Hf O Hf O Hf O Hf O O O O O O O O O O O O O O O Hf Hf Hf O O O V O O V O V O O Tc O O O Tc V O O O V O O O O O O O V O O O", "tags": "000100001100000111100001011101001111100100100110101111101101001110011110211212212211111222212122211111211222112122121222111211122212112221212112111111111111111111111111111111", "positions_angstrom": [[8.595, 2.858, 5.409], [7.49, 2.323, 7.719], [4.572, 2.184, 8.004], [2.359, 7.515, 15.819], [8.938, 7.068, 8.66], [7.246, 3.088, 6.31], [4.482, 1.883, 6.414], [7.182, 4.684, 6.593], [7.737, 3.036, 11.859], [5.48, 10.277, 8.948], [0.291, 10.341, 8.073], [3.583, 8.041, 5.957], [9.866, 8.601, 6.367], [5.073, 6.066, 6.521], [10.054, 2.414, 6.011], [9.944, 4.642, 11.742], [1.869, 5.422, 12.266], [4.961, 1.316, 9.296], [3.792, 3.68, 12.436], [5.875, 2.416, 5.73], [7.478, 7.368, 6.559], [3.532, 6.531, 6.561], [8.811, 2.454, 8.641], [4.38, 8.087, 12.069], [6.568, 6.095, 7.096], [8.766, 3.756, 9.556], [3.604, 0.697, 10.041], [4.031, 2.258, 13.188], [2.935, 6.519, 8.082], [3.401, 4.909, 10.164], [10.207, 0.818, 5.673], [3.209, 9.513, 6.545], [4.04, 2.566, 14.79], [10.203, 8.831, 11.865], [2.931, 1.049, 12.981], [3.336, 8.89, 13.028], [8.997, 1.15, 9.564], [2.65, 5.409, 5.747], [6.499, 6.269, 8.717], [5.94, 2.165, 10.236], [4.184, 0.282, 6.169], [2.167, 3.931, 6.288], [0.979, 5.715, 9.802], [8.343, 9.506, 8.186], [10.048, 2.59, 7.621], [7.671, 6.812, 9.706], [5.528, 1.782, 12.798], [9.527, 10.202, 9.083], [7.796, 5.696, 10.884], [0.786, 3.398, 5.585], [3.385, 5.116, 11.787], [2.275, 10.078, 13.363], [10.055, 9.409, 10.366], [4.005, 8.508, 10.527], [0.564, 5.771, 11.384], [2.064, 4.099, 7.923], [4.007, 9.694, 9.449], [0.863, 9.705, 12.618], [1.741, 9.798, 5.949], [8.522, 4.246, 11.067], [8.673, 8.107, 7.391], [3.147, 9.31, 8.147], [0.095, 7.264, 11.779], [5.883, 8.6, 12.41], [7.278, 9.145, 11.766], [3.262, 2.797, 5.884], [2.335, 5.307, 8.993], [7.352, 8.233, 10.41], [7.213, 0.266, 11.55], [6.665, 1.797, 11.646], [8.712, 8.903, 12.535], [0.245, 10.005, 6.483], [3.864, 2.72, 25.526], [4.906, 2.782, 21.905], [10.244, 7.761, 16.49], [1.422, 2.719, 25.587], [8.688, 0.957, 21.407], [2.572, 4.468, 25.161], [9.072, 7.968, 23.572], [8.775, 7.909, 21.428], [10.483, 6.218, 24.062], [9.112, 9.723, 25.523], [1.268, 4.993, 16.167], [1.889, 8.021, 20.124], [9.979, 4.412, 19.878], [7.354, 7.859, 19.751], [4.948, 9.681, 21.967], [9.112, 2.722, 25.525], [6.67, 2.72, 25.58], [2.571, 0.968, 25.16], [6.352, 0.971, 23.762], [5.06, 6.227, 21.976], [7.818, 4.47, 25.154], [3.747, 4.395, 21.443], [1.422, 9.716, 25.585], [10.485, 2.72, 24.056], [9.074, 0.976, 23.569], [6.149, 9.676, 20.281], [8.879, 0.899, 18.1], [7.225, 8.233, 16.976], [10.201, 6.185, 21.949], [4.798, 0.527, 19.844], [2.571, 7.967, 25.162], [2.547, 6.18, 21.708], [8.654, 4.381, 21.559], [5.233, 6.22, 24.052], [6.347, 4.471, 23.763], [7.818, 7.969, 25.154], [8.559, 2.921, 17.861], [3.667, 1.03, 21.371], [3.824, 0.971, 23.575], [2.853, 1.315, 17.003], [6.671, 6.221, 25.578], [3.864, 9.723, 25.532], [8.873, 7.807, 18.03], [3.823, 7.974, 23.575], [3.434, 8.087, 21.522], [7.821, 0.971, 25.152], [1.1, 0.969, 23.771], [10.487, 9.718, 24.056], [4.947, 7.855, 20.113], [1.004, 2.747, 20.273], [7.616, 9.659, 21.733], [5.234, 2.72, 24.053], [10.058, 1.252, 19.851], [6.946, 10.004, 14.314], [10.171, 9.632, 21.622], [1.098, 4.471, 23.775], [1.424, 6.218, 25.593], [3.867, 6.22, 25.529], [7.73, 2.688, 21.533], [6.672, 9.721, 25.58], [7.582, 0.556, 19.636], [2.078, 1.076, 19.898], [9.069, 4.476, 23.57], [3.82, 4.474, 23.572], [9.112, 6.219, 25.534], [10.251, 2.814, 21.916], [1.1, 7.964, 23.774], [1.042, 6.219, 20.335], [5.233, 9.721, 24.057], [0.996, 9.865, 19.981], [2.186, 4.483, 19.798], [6.349, 7.971, 23.763], [0.953, 3.149, 18.08], [1.152, 6.778, 16.512], [1.927, 10.126, 14.967], [7.528, 6.205, 21.663], [8.704, 4.446, 18.569], [4.266, 6.455, 12.162], [1.905, 4.445, 17.722], [4.958, 10.103, 16.22], [6.686, 5.324, 16.038], [6.498, 9.544, 15.856], [4.707, 6.634, 17.446], [9.638, 9.553, 18.6], [9.008, 5.725, 17.56], [5.322, 6.318, 15.9], [1.593, 0.154, 16.622], [1.687, 9.584, 17.895], [2.457, 2.816, 21.654], [10.582, 0.866, 16.776], [6.017, 6.374, 20.464], [7.556, 0.209, 16.75], [7.464, 4.869, 19.632], [1.515, 6.242, 18.209], [2.426, 9.847, 21.614], [5.709, 7.859, 15.045], [5.52, 2.135, 17.088], [3.522, 3.953, 17.368], [4.086, 2.464, 16.525], [5.052, 5.147, 19.861], [4.181, 5.489, 14.975], [9.852, 7.308, 19.786]]}, "run_times": ["melt and quench of 2 cells with the learned potential PET-MAD, 64 runs (174 atoms): 2,580 to 5,944 s each on 4 vCPUs (AMD EPYC, Intel Xeon).", "r²SCAN relaxation, 127 runs (174 atoms): 127 to 1,290 s each on 16 vCPUs (AMD EPYC, Intel Xeon).", "HSE06 single point, 4 runs (174 atoms): 1,443 to 2,003 s each on 16 vCPUs (Intel Xeon)."]}